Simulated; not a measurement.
{"formula": "Rb2CdUSe4", "space_group": "P2/m", "property": "band gap", "method": {"name": "HSE06, without phonons or spin–orbit coupling", "program": "dft", "known_error": "We have no test on such magnets, and in our tests on four magnetic dioxides of actinides HSE06 missed the measured gap by 0.3 eV on average."}, "notes": ["Whether the gap is direct is judged in the zone of the magnetic cell, which is twice as large as the crystal's primitive cell and folds its bands.", "HSE06 with spin–orbit coupling isn't set up here for magnets.", "Spin–orbit coupling, which is left out, splits a partly filled f shell, and may change this gap markedly.", "The remaining notes are on the crystal's structure and ground state.", "A partly filled 5f shell has several states in r²SCAN, and a calculation can end in one that is up to 0.1 eV per atom above the lowest, with another gap and another ranking of the magnetic orders.", "The ground state's moments on uranium are the spins alone, without the orbital moments that spin–orbit coupling brings. The real moments on uranium, and their order, may be quite different, or they may vanish.", "r²SCAN puts the filled 5f levels of uranium too high and the empty ones too low, so the real gap may be much wider than r²SCAN's.", "r²SCAN+rVV10 can choose the wrong magnetic order, or give one to a crystal that really has none."], "caution": "The crystal's structure or ground state is in some doubt; see the notes after the results.", "structure": {"cell": {"a": 7.147, "b": 4.247, "c": 8.31, "beta": 108.12}, "sites": [["Rb", "1a", 0, 0, 0], ["Rb", "1e", 0.5, 0.5, 0], ["Cd", "1f", 0, 0.5, 0.5], ["U", "1g", 0.5, 0, 0.5], ["Se", "2m", 0.2337, 0, 0.6907], ["Se", "2n", 0.2744, 0.5, 0.2973]], "relaxed_in": "r²SCAN+rVV10", "starting_structure": "a calculated one from the Alexandria database"}, "values": {"band_gap_eV": 2.39, "gap_type": "indirect", "least_direct_gap_eV": 2.53, "band_gap_with_spin_orbit_eV": null}, "ground_state": {"method": "r²SCAN+rVV10", "program": "dft", "energy_above_hull_meV_per_atom": 22, "band_gap_eV": 0.58, "magnetic_order": "antiferromagnetic", "kind_of_order_is_decided_in_this_method": false}, "notes_on_the_results": {"notes": ["The remaining notes are on the crystal's structure and ground state.", "The magnetic order is undecided, since the lowest states are too close to rank with confidence.", "The gap depends on the order: in r²SCAN+rVV10 and on the same k-points, another state, with a net moment of 2.0 μB per formula unit, has a gap that is 0.05 eV narrower."]}, "run_times": {"this_property": ["HSE06 single point with band energies, 2 runs (16 atoms, 18 k-points, bands at 8 k-points, spin-polarised): 18 to 59 min each on 16 vCPUs (Intel Xeon).", "PBEsol+U single point, 3 runs (16 atoms, 6 k-points, spin-polarised): 26 s to 3.1 min each on 4 vCPUs (Intel Xeon), summing to 4.5 min.", "PBEsol+U search for the lowest filling of the orbitals (16 atoms, 6 k-points, spin-polarised, light settings): 13 min on 4 vCPUs (Intel Xeon).", "Together these used 22 vCPU-hours."]}}